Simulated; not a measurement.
{"material": "amorphous Al₅₇B₂₂Ge₁₆Ti₅ oxide", "family": "silicate glasses and oxynitrides", "design": {"base": "Al", "second": "Ti", "second_percent": 5, "third": "Ge", "third_percent": 16, "fourth": "B", "fourth_percent": 22, "nitrogen": 0}, "nominal_atomic_percent": {"Al": 21.88, "B": 8.45, "Ge": 6.14, "O": 61.61, "Ti": 1.92}, "method": "One cell of this glass, which learned potentials quenched from the melt and DFT then relaxed. One cell's values scatter about the glass's. Springs kept the hot anions from pairing. So fast a quench leaves more disorder than a real glass has, and the composition may really crystallise or unmix. VASP then calculated the cells in r²SCAN+rVV10 at one k-point, without spin. A cell counts as relaxed if no force is over 0.15 eV/Å. A learned potential proposes how the ions follow a strain or a field, and directions in which it slides are pinned. That can leave one cell's modulus a fifth too high. The moduli are Voigt's averages, an upper bound. Neighbours are counted within 1.32 times the cation's usual distance to its three nearest anions, and their means are over the cations. The mean bond length averages each kind of bond's median. The formation energy is from the elements' crystals and molecules, whose runs had their own cutoff and k-meshes, with no correction. The electrons' responses are plain r²SCAN's. The spectrum is of independent electrons on a finer mesh, with the empty bands raised by HSE06's shift. Tauc's line is fitted where α is 30,000 to 100,000 per cm, and no gap is given where it ends well below the cells' lowest transitions. The index is at 633 nm, from ε∞ in a finite field, with that spectrum's dispersion.", "check_against_measurements": {"summary": "Against measurements on dense films and bulk glasses of oxides and oxynitrides, this method's mean error, and its root-mean-square error in a change, were: density 1% low and 5% (45 cases); Young's modulus 18% low and 21% (29 cases); index 1% high and 3% (34 cases); dielectric constant κ 3% low and 37% (76 cases); Tauc gap 13% low and 23% (31 cases, and 1 with no value). Over amorphous materials of all sorts, they were 1% high and 2% for 50 bond lengths, and 1% high and 13% for 53 coordination numbers. No formation energy or thermal conductivity was compared.", "properties": {"density": {"bar": "met", "least_change_taken_as_resolved": "12%"}, "Young's modulus": {"bar": "missed, with an error in a change of 21% (23% among films), against a bar of 11% and 64% for predicting no change", "least_change_taken_as_resolved": "26%"}, "refractive index": {"bar": "missed, with an error in a change of 4.1% among films, against a bar of 3.5% and 19% for predicting no change", "least_change_taken_as_resolved": "7%"}, "dielectric constant κ": {"bar": "missed, with an error in a change of 37% (45% among films), against a bar of 15% and 90% for predicting no change", "least_change_taken_as_resolved": "57%"}, "Tauc gap": {"bar": "missed, with an error in a change of 23%, against a bar of 9% and 39% for predicting no change", "least_change_taken_as_resolved": "26%"}, "mean bond length": {"bar": "missed, with an error in a change of 2.7% among films, against a bar of 2% and 22% for predicting no change", "least_change_taken_as_resolved": "4%"}, "mean coordination number": {"bar": "missed, with an error in a change of 13% (15% among films), against a bar of 10% and 69% for predicting no change", "least_change_taken_as_resolved": "17%"}}}, "atoms_in_the_cell": {"Al": 22, "B": 8, "Ge": 6, "O": 61, "Ti": 2}, "density_g_per_cm3": 3.15, "youngs_modulus_gpa": 98.1, "mean_coordination": 4.237, "mean_bond_length_angstrom": 1.745, "formation_energy_ev_per_atom": -2.793, "static_dielectric_constant": 7.294, "refractive_index": 1.675, "tauc_gap_ev": 5.029, "bulk_modulus_gpa": 76.101, "shear_modulus_gpa": 38.167, "electronic_dielectric_constant": 2.755, "hse06_gap_between_levels_at_gamma_ev": 4.765, "failures": [], "structure_from_the_learned_potential": {"cubic_cell_side_angstrom": 10.49, "positions_angstrom": {"Al": [[3.218, 0.782, 4.219], [4.755, 6.653, 5.436], [8.165, 6.839, 2.201], [7.658, 0.21, 9.03], [0.198, 4.478, 1.716], [7.282, 8.175, 10.026], [5.159, 5.19, 8.109], [4.009, 9.196, 6.454], [5.68, 5.855, 0.537], [2.372, 5.512, 7.245], [2.823, 6.006, 2.693], [3.124, 5.308, 10.438], [5.463, 1.866, 7.836], [1.311, 2.685, 6.087], [3.134, 2.992, 8.913], [1.553, 8.781, 7.445], [2.2, 8.231, 4.12], [6.853, 8.464, 4.801], [3.921, 10.019, 1.931], [7.426, 3.235, 9.737], [0.64, 7.232, 1.326], [0.308, 2.123, 3.527]], "B": [[5.448, 0.823, 5.297], [10.439, 7.14, 7.334], [8.47, 9.962, 6.524], [6.494, 0.055, 3.038], [1.077, 4.504, 4.67], [6.67, 5.488, 4.017], [1.923, 1.208, 8.129], [9.683, 1.356, 7.382]], "Ge": [[8.221, 5.642, 8.086], [4.347, 9.779, 9.405], [2.92, 2.795, 1.751], [10.106, 9.49, 0.357], [8.021, 2.228, 2.068], [5.319, 3.239, 3.476]], "O": [[9.398, 3.088, 2.678], [4.16, 5.863, 1.47], [10.46, 3.696, 0.115], [9.605, 6.096, 7.07], [1.832, 4.505, 5.88], [10.276, 8.47, 7.38], [6.08, 9.42, 9.536], [1.819, 1.7, 4.659], [1.749, 1.85, 9.38], [9.25, 1.092, 8.676], [8.383, 9.131, 5.433], [1.352, 6.88, 7.531], [0.113, 0.646, 0.579], [6.758, 1.748, 8.986], [3.519, 9.452, 0.373], [7.635, 9.799, 7.545], [7.872, 8.212, 3.299], [3.178, 9.632, 3.496], [6.202, 10.246, 4.406], [6.65, 5.566, 7.331], [4.244, 0.946, 8.793], [2.459, 8.656, 5.881], [2.468, 4.677, 8.787], [3.724, 3.812, 2.976], [4.849, 1.747, 4.252], [5.353, 8.285, 5.903], [1.514, 0.002, 7.837], [3.31, 1.193, 2.237], [0.414, 8.382, 4.361], [1.302, 5.163, 3.527], [8.341, 2.16, 0.358], [9.911, 8.633, 1.9], [0.05, 2.384, 7.279], [4.156, 0.268, 5.73], [5.906, 4.444, 4.56], [6.378, 2.884, 2.169], [3.475, 6.748, 4.23], [6.133, 1.437, 6.3], [4.75, 3.448, 8.172], [6.388, 6.639, 4.693], [3.434, 3.444, 0.219], [6.464, 4.463, 10.416], [7.719, 0.663, 2.828], [1.968, 7.566, 2.442], [5.652, 10.192, 2.073], [1.252, 2.944, 2.171], [4.585, 6.044, 9.567], [2.566, 2.162, 7.288], [9.753, 6.075, 1.731], [1.674, 5.563, 1.015], [8.521, 4.024, 8.64], [8.13, 6.999, 9.148], [0.639, 8.201, 10.271], [8.417, 9.561, 10.257], [0.189, 3.459, 4.782], [4.054, 5.86, 6.839], [9.313, 0.567, 6.35], [6.852, 7.168, 0.941], [3.558, 8.849, 8.127], [10.24, 0.477, 3.515], [7.424, 5.409, 2.94]], "Ti": [[10.364, 2.104, 9.955], [9.583, 9.324, 3.757]]}}, "structure_relaxed_by_dft": {"cubic_cell_side_angstrom": 10.486, "positions_angstrom": {"Al": [[3.227, 0.783, 4.221], [4.754, 6.645, 5.436], [8.171, 6.857, 2.184], [7.671, 0.224, 9.04], [0.2, 4.48, 1.723], [7.274, 8.177, 10.003], [5.156, 5.194, 8.095], [4.0, 9.189, 6.456], [5.689, 5.849, 0.544], [2.359, 5.516, 7.246], [2.828, 6.006, 2.688], [3.132, 5.306, 10.431], [5.467, 1.874, 7.837], [1.324, 2.694, 6.07], [3.136, 2.987, 8.909], [1.551, 8.785, 7.444], [2.197, 8.222, 4.117], [6.844, 8.46, 4.803], [3.905, 10.004, 1.935], [7.434, 3.237, 9.732], [0.651, 7.222, 1.32], [0.304, 2.108, 3.519]], "B": [[5.456, 0.817, 5.302], [10.423, 7.149, 7.323], [8.499, 9.922, 6.545], [6.487, 0.036, 3.031], [1.066, 4.513, 4.657], [6.672, 5.496, 4.006], [1.895, 1.219, 8.122], [9.698, 1.354, 7.378]], "Ge": [[8.217, 5.64, 8.069], [4.335, 9.789, 9.409], [2.919, 2.787, 1.745], [10.102, 9.485, 0.367], [8.014, 2.22, 2.07], [5.312, 3.242, 3.474]], "O": [[9.392, 3.081, 2.68], [4.17, 5.855, 1.475], [10.44, 3.716, 0.118], [9.6, 6.097, 7.046], [1.818, 4.52, 5.876], [10.261, 8.481, 7.371], [6.067, 9.419, 9.53], [1.821, 1.695, 4.651], [1.73, 1.863, 9.376], [9.264, 1.11, 8.683], [8.383, 9.102, 5.444], [1.348, 6.892, 7.531], [0.116, 0.645, 0.612], [6.76, 1.752, 8.987], [3.49, 9.453, 0.374], [7.654, 9.785, 7.57], [7.861, 8.221, 3.296], [3.172, 9.628, 3.505], [6.2, 10.235, 4.408], [6.642, 5.575, 7.313], [4.244, 0.967, 8.803], [2.45, 8.653, 5.877], [2.471, 4.679, 8.786], [3.711, 3.812, 2.978], [4.847, 1.749, 4.257], [5.343, 8.277, 5.911], [1.5, 0.004, 7.84], [3.316, 1.187, 2.241], [0.412, 8.347, 4.363], [1.298, 5.167, 3.509], [8.343, 2.153, 0.357], [9.894, 8.615, 1.903], [0.061, 2.383, 7.246], [4.157, 0.262, 5.734], [5.9, 4.453, 4.557], [6.371, 2.88, 2.165], [3.472, 6.743, 4.23], [6.14, 1.433, 6.308], [4.751, 3.455, 8.164], [6.38, 6.65, 4.679], [3.437, 3.44, 0.213], [6.485, 4.46, 10.429], [7.707, 0.652, 2.813], [1.973, 7.57, 2.435], [5.635, 10.164, 2.075], [1.245, 2.932, 2.162], [4.6, 6.035, 9.564], [2.561, 2.171, 7.285], [9.756, 6.073, 1.728], [1.685, 5.555, 1.017], [8.516, 4.015, 8.615], [8.14, 6.998, 9.135], [0.651, 8.201, 10.266], [8.413, 9.562, 10.259], [0.193, 3.454, 4.765], [4.042, 5.858, 6.836], [9.34, 0.535, 6.361], [6.856, 7.173, 0.927], [3.54, 8.855, 8.129], [10.226, 0.465, 3.514], [7.428, 5.422, 2.927]], "Ti": [[10.359, 2.107, 9.994], [9.579, 9.301, 3.767]]}}, "run_times": ["melt and quench on the learned potential PET-MAD-S 1.6 (with VASP's single points, to correct its pressure), 6 runs (99 atoms): 4,800 to 5,317 s each on 4 vCPUs (AMD EPYC, Intel Xeon).", "r²SCAN+rVV10 relaxation in VASP, 6 runs (99 atoms): 466 to 760 s each on 16 vCPUs (AMD EPYC, Intel Xeon).", "r²SCAN response to a field in VASP, 4 runs (99 atoms): 667 to 1,610 s each on 16 vCPUs (AMD EPYC, Intel Xeon).", "r²SCAN+rVV10 force constants in VASP, 4 runs (99 atoms): 957 to 1,251 s each on 16 vCPUs (AMD EPYC).", "r²SCAN+rVV10 elastic constants in VASP, 6 runs (99 atoms): 1,141 to 2,626 s each on 16 vCPUs (AMD EPYC).", "HSE06 levels in VASP, 4 runs (99 atoms): 121 to 271 s each on 16 vCPUs (AMD EPYC, Intel Xeon).", "r²SCAN optical spectrum in VASP, 4 runs (99 atoms): 378 to 623 s each on 16 vCPUs (AMD EPYC, Intel Xeon)."]}